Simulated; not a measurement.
{"step": "RhCl3* + AlH2* → AlH2Cl* + RhCl2*", "face": "RhAl(110)", "about": "Part of a network of reactions for the thermal atomic layer deposition of RhAl on itself. The slab was cut from the crystal at rev-vdW-DF2's lattice (a = 2.990 Å), and is 6.4 Å thick, with its lowest 50% of atoms held and Al and Rh outermost. In rev-vdW-DF2 it had the lowest surface energy of 8 endings of 5 low-index faces that aren't polar, each in its smallest cell, at chemical potentials midway between those of the film's equilibria with its two neighbouring solids. In rev-vdW-DF2's tests of this slab with Cl, CO and an adatom, a finer k-mesh than the energies' moved an energy of adsorption by up to 0.04 eV (2.3%), a wider cell (where the site was the same) by 0.009 eV (0.5%), and more held layers by 0.06 eV (3.7%), where the percentages are of those energies' mean size.", "method": "Plane-wave PAW DFT in our DFT code. rev-vdW-DF2 made the structures and vibrations, from starts that learned potentials proposed, and r²SCAN+rVV10, optB88-vdW and RPBE are single points on those structures. optB88-vdW is close kin to rev-vdW-DF2, so their agreement shows little, and RPBE has no dispersion, so it binds large fragments too weakly. A star marks what is adsorbed. Each fragment is alone in its cell on a clean face, where a film that grows is crowded and rough. Energies are electronic, with no zero-point energy unless they say so. The slab is Al32Rh32, with its lowest 32 atoms held, in a cell of 1.01 nm² by 25 Å, with a dipole correction. Its k-mesh is 2×2 shifted for structures and 3×3 for energies, which are extrapolated from a Gaussian smearing of 0.2 eV. Each energy had a search for lower electronic states. rev-vdW-DF2's also tested for a magnet, and the other methods have spin only where it found one. Reactants and products are each at their lowest found, and apart, from runs that aren't among those timed here. For a metal complex that any cycle doses, a whole silane, H2, O2, O3 and N2O, that is only among the forms in which it lands from the gas.", "search": "The learned potential PET-MAD began 36 scans and 80 guesses with the bonds half made, and refined the lowest.", "known_errors": ["Against 9 binding energies of H, O and small molecules on Ru, Rh and Ir, derived from measurements, the mean absolute error was 0.33 eV (29% of the mean size) in rev-vdW-DF2, 0.49 (43%) in r²SCAN+rVV10, 0.33 (29%) in optB88-vdW and 0.29 (25%) in RPBE. In rev-vdW-DF2, all of them were too strong. RPBE's error is mostly that of NH₃ and two alkanes, which it binds too weakly or not at all. In rev-vdW-DF2, 7 differences between them of over 0.2 eV (0.61 on average) were 25% off, and 100% had the right sign. So rev-vdW-DF2 missed our pass mark (0.2 eV and 25%, with differences under 50% off and 85% right in sign). Trends between faces are barely tested. No measured case had a halogen, a precursor or a large ligand, or was on Mo or a compound.", "In all 26 whole reactions that were checked against tabulated enthalpies (of metal halides, carbonyls and RuO₄), all four methods put the way from the gaseous precursor to the film too far uphill, by a mean 1.6 to 1.9 eV a molecule (47% to 57% of the mean size). Their spread doesn't show this error, and how it's shared among the steps is unknown.", "A random 162 steps were searched again on PET-MAD alone, about three times as hard and from another seed. In rev-vdW-DF2 its top was over 0.1 eV lower (about 14% of a typical barrier) in 24, and that much higher in 11. Only 10 of the lower ones were converged saddles that lead to the products, and those were at most 0.5 eV lower.", "As a test of the program alone, VASP made r²SCAN+rVV10 single points on the same structures for 1099 steps of smaller fragments without spin. Its barriers differed from our DFT code's by a mean 0.004 eV (0.6% of their mean size), and by at most 0.03."], "outcome": "Its barrier is unknown, which doesn't show that the step is slow. The search with the potential found no path from these reactants to these products.", "reaction_energy_eV": {"rev-vdW-DF2": -1.5, "r²SCAN+rVV10": -1.54, "optB88-vdW": -1.45, "RPBE": -1.79, "range": "0.34 eV, 22% of their mean size (0.09 eV without RPBE)", "signs": "agree"}, "run_times": ["a search for a fragment's poses with the learned potential PET-MAD (68 atoms): 1,139 s on 16 vCPUs (Intel Xeon).", "a search for a step's saddles with the learned potential PET-MAD (71 atoms): 2,485 s on 16 vCPUs (Intel Xeon)."]}